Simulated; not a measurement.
{"step": "CH3O* → HCHO* + H*", "face": "Cu(111)", "about": "Part of a network of reactions for the thermal atomic layer deposition of Cu on itself. The slab was cut from the crystal at rev-vdW-DF2's lattice (a = 3.608 Å), and is 6.2 Å thick, with its lowest 50% of atoms held. In rev-vdW-DF2's tests of this slab with Cl, CO and an adatom, a finer k-mesh than the energies' moved an energy of adsorption by up to 0.02 eV (1.4%), a wider cell (where the site was the same) by 0.03 eV (2.2%), and more held layers by 0.04 eV (3.0%), where the percentages are of those energies' mean size.", "method": "Plane-wave PAW DFT in our DFT code. rev-vdW-DF2 made the structures and vibrations, from starts that learned potentials proposed, and r²SCAN+rVV10, optB88-vdW and RPBE are single points on those structures. optB88-vdW is close kin to rev-vdW-DF2, so their agreement shows little, and RPBE has no dispersion, so it binds large fragments too weakly. A star marks what is adsorbed. Each fragment is alone in its cell on a clean face, where a film that grows is crowded and rough. Energies are electronic, with no zero-point energy unless they say so. The slab is Cu64, with its lowest 32 atoms held, in a cell of 0.90 nm² by 22.5 Å, with a dipole correction. Its k-mesh is 2×2 shifted for structures and 4×4 shifted for energies, which are extrapolated from a Gaussian smearing of 0.2 eV. Each energy had a search for lower electronic states. rev-vdW-DF2's also tested for a magnet, and the other methods have spin only where it found one. Wavenumbers are with the slab held still, so by the reduced mass the stretch of a bond to one of its atoms is too low, by up to about half where that atom is much the lighter. Reactants and products are each at their lowest found, and apart, from runs that aren't among those timed here. Atoms count as bonded within 1.22 times the sum of their covalent radii plus 0.1 Å, and hollows of different stacking aren't told apart.", "search": "The learned potential PET-MAD began 18 scans and 40 guesses with the bonds half made, and refined the lowest, which it also tried at 24 other places. Another learned potential climbed from 32 copies of the lowest tops. DFT tried 3 of the lowest paths, and a lower one may exist. Moves between sites and conformers are taken to be faster than the step. One calculator jumped between all these structures, which is the likely cause of any warning on its trajectory's energy.", "known_errors": ["Against 15 barriers of small molecules on Ru, Rh, Ir and NiAl, derived from measurements (three are those of functionals that match molecular beams, one of them RPBE), the mean absolute error was 0.41 eV (46% of the mean size) in rev-vdW-DF2, 0.50 (55%) in r²SCAN+rVV10, 0.35 (39%) in optB88-vdW and 0.16 (18%) in RPBE. On average rev-vdW-DF2 put the 7 from the gas 0.56 eV (77%) too low, the 5 splittings on the surface 0.29 eV (31%) too low and the 3 recombinations 0.28 eV (22%) too high. In rev-vdW-DF2, 29 differences between them of over 0.2 eV (0.87 on average) were 58% off, and 86% had the right sign. So rev-vdW-DF2 missed our pass mark (0.2 eV and 25%, with differences under 50% off and 85% right in sign). RPBE met it. Trends between faces are barely tested. No measured case had a halogen, a precursor or a large ligand, or was on Mo or a silicide.", "A random 162 steps were searched again on PET-MAD alone, about three times as hard and from another seed. In rev-vdW-DF2 its top was over 0.1 eV lower (about 14% of a typical barrier) in 24, and that much higher in 11. Only 10 of the lower ones were converged saddles that lead to the products, and those were at most 0.5 eV lower.", "As a test of the program alone, VASP made r²SCAN+rVV10 single points on the same structures for 1099 steps of smaller fragments without spin. Its barriers differed from our DFT code's by a mean 0.004 eV (0.6% of their mean size), and by at most 0.03."], "outcome": "The top is a saddle that was converged on DFT's forces, with a negative curvature along its mode. DFT relaxations from its two sides gave the structures before and after it. Those could stop at 0.05 eV/Å, so either may be a shelf and no true minimum.", "top_above_the_reactants_eV": {"rev-vdW-DF2": 1.28, "r²SCAN+rVV10": 1.33, "optB88-vdW": 1.33, "RPBE": 1.25, "range": "0.08 eV, 6% of their mean size (0.05 eV without RPBE)"}, "reaction_energy_eV": {"rev-vdW-DF2": 0.94, "r²SCAN+rVV10": 0.9, "optB88-vdW": 1.0, "RPBE": 1.01, "range": "0.11 eV, 11% of their mean size (0.10 eV without RPBE)", "signs": "agree"}, "rates": {"about": "By transition-state theory, at kT/h over the highest in free energy of the top and the two sides, with no tunnelling, diffusion or count of equivalent paths. Where two fragments meet, a constant is per site, and is to be multiplied by both coverages. The adsorbate's atoms vibrate harmonically on a rigid slab, with imaginary modes and those under 50 cm⁻¹ raised to that, which understates the entropy of what is loosely bound.", "°C": [200, 300, 400], "forward": {"rev-vdW-DF2_zero_point_change_to_the_top_eV": -0.21, "rev-vdW-DF2_prefactor_over_the_top_at_300_°C_per_s": "1.4e+13", "log10_rate_constant_per_s": {"rev-vdW-DF2": [1.7, 3.8, 5.2], "r²SCAN+rVV10": [1.1, 3.3, 4.8], "optB88-vdW": [1.2, 3.3, 4.9], "RPBE": [2.0, 4.0, 5.5], "range": [0.9, 0.7, 0.7], "range_without_RPBE": [0.6, 0.5, 0.4]}}, "backward": {"rev-vdW-DF2_zero_point_change_to_the_top_eV": -0.04, "rev-vdW-DF2_prefactor_over_the_top_at_300_°C_per_s": "3.3e+13", "log10_rate_constant_per_s": {"rev-vdW-DF2": [10.3, 10.9, 11.3], "r²SCAN+rVV10": [9.3, 10.1, 10.6], "optB88-vdW": [10.4, 11.0, 11.4], "RPBE": [11.4, 11.8, 12.1], "range": [2.1, 1.7, 1.5], "range_without_RPBE": [1.1, 0.9, 0.8]}}}, "in_rev-vdW-DF2": {"apart": {"CH3O*": "O to 3 Cu", "HCHO*": "C to 1 Cu; O to 2 Cu", "H*": "H to 3 Cu"}, "along_the_path": {"before": {"eV_against_the_top_on_the_structures_mesh": -1.16, "parting_C1–H3_Å": 1.1, "bonded": "O to 3 Cu"}, "top": {"eV_against_the_top_on_the_structures_mesh": 0.0, "parting_C1–H3_Å": 1.62, "bonded": "H to 1 Cu; O to 1 Cu"}, "after": {"eV_against_the_top_on_the_structures_mesh": -0.34, "parting_C1–H3_Å": 3.31, "bonded": "H to 3 Cu; O to 1 Cu"}}, "at_the_top": {"bonds_to_the_slab_Å": {"H3–Cu(s)": [1.78], "O5–Cu(s)": [1.99]}, "own_bonds_Å": {"C1–H2": 1.1, "C1–H4": 1.11, "C1–O5": 1.29}, "bader_charge_e": -0.5, "bader_charges_e": {"C1": 0.72, "H2": 0.05, "H3": -0.2, "H4": 0.04, "O5": -1.11}, "work_function_eV": {"clean": 5.02, "with_it": 4.73}, "d_band_centre_of_the_bonded_atoms_when_clean_eV": -2.44, "largest_move_of_a_slab_atom_Å": 0.12, "wavenumbers_cm-1": "810i 59 83 130 246 310 489 839 1039 1158 1175 1306 1468 2848 2938", "structure_Å": "C1 0.00 0.00 2.37; H2 0.60 0.63 3.05; H3 0.14 1.11 1.20; H4 -1.10 0.10 2.49; O5 0.50 -1.12 1.98; Cu(s) -1.06 0.57 0.00; Cu(s) 0.22 -1.74 0.10"}}, "run_times": ["a search for a fragment's poses with the learned potential PET-MAD (69 atoms): 247 s on 16 vCPUs (AMD EPYC).", "a search for a step's saddles with the learned potential PET-MAD (69 atoms): 860 s on 16 vCPUs (Intel Xeon).", "rev-vdW-DF2 search for a saddle and its ends in our DFT code, with the learned potential PET-MAD choosing the steps (69 atoms): 1,503 s on 16 vCPUs (Intel Xeon).", "rev-vdW-DF2 relaxation of a slab in our DFT code (64 atoms): 33 s on 16 vCPUs (AMD EPYC).", "rev-vdW-DF2 single point on a slab in our DFT code, with a search for lower electronic states, 3 runs (64 to 69 atoms): 61 to 339 s each on 16 vCPUs (AMD EPYC, Intel Xeon).", "r²SCAN+rVV10 single point on a slab in our DFT code, with a search for lower electronic states, 2 runs (64 to 69 atoms): 156 to 206 s each on 16 vCPUs (AMD EPYC).", "optB88-vdW single point on a slab in our DFT code, with a search for lower electronic states, 2 runs (64 to 69 atoms): 51 to 69 s each on 16 vCPUs (AMD EPYC).", "RPBE single point on a slab in our DFT code, with a search for lower electronic states, 2 runs (64 to 69 atoms): 42 to 84 s each on 16 vCPUs (AMD EPYC).", "searches for saddles and their ends with a learned potential, and not DFT (69 atoms): 22 s on one shared H100.", "rev-vdW-DF2 force constants of an adsorbate by finite differences in our DFT code (69 atoms): 376 s on 16 vCPUs (AMD EPYC)."]}